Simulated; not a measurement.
{"formula": "LaPdScSe3", "space_group": "P2_1/m", "property": "relaxed structure and formation energy", "method": {"name": "r²SCAN", "program": "dft", "known_error": "On compounds other than oxides and halides in our tests, it missed measured formation enthalpies by 0.06 eV per atom and volumes by 1.6% on average. Its competing phases and elements may have used any of our builds. Put on one zero, their energies agreed within 0.13 meV per atom in nine of ten, but about one magnetic run in fifty ended in another state."}, "notes": ["A learned potential took the relaxation's first steps, and DFT finished it. No distortion of lower symmetry was looked for, except any that an order of spins or orbitals brings, so the crystal may be unstable against one.", "The hull is built from a list of measured and predicted phases of these elements, in the same method. Most of those were relaxed by a learned potential and then loosely by DFT, which in a few left the potential's cell as it was.", "In our tests the cohesive energies of 22 transition metals missed by 0.4 eV per atom on average, and a compound carries its elements' errors in proportion.", "A label such as Se1 counts that element's sites, in the structure's order.", "Our list of phases has no other structure of this formula, so none was compared."], "caution": "Some of these results are doubtful; see the notes after them.", "structure": {"cell": {"a": 7.57, "b": 3.976, "c": 9.378, "beta": 105.2}, "sites": [["La", "2e", 0.2262, 0.25, 0.2886], ["Pd", "2e", 0.0987, 0.25, 0.5985], ["Sc", "2e", 0.6908, 0.25, 0.1728], ["Se", "2e", 0.0747, 0.25, 0.8612], ["Se", "2e", 0.5723, 0.25, 0.8643], ["Se", "2e", 0.7027, 0.25, 0.4601]], "relaxed_in": "r²SCAN", "before_relaxation": {"source": "a calculated one from the Alexandria database", "space_group": "P2_1/m", "cell": {"a": 7.562, "b": 3.978, "c": 9.411, "beta": 104.66}, "sites": [["La", "2e", 0.2221, 0.25, 0.2878], ["Pd", "2e", 0.1003, 0.25, 0.5992], ["Sc", "2e", 0.6888, 0.25, 0.1732], ["Se", "2e", 0.0752, 0.25, 0.863], ["Se", "2e", 0.5746, 0.25, 0.8644], ["Se", "2e", 0.7008, 0.25, 0.4607]]}}, "values": {"formation_energy_eV_per_atom": -1.776, "energy_above_hull_meV_per_atom": 40, "cohesive_energy_eV_per_atom": 5.05, "band_gap_eV": 0.0, "states_at_fermi_level_per_eV_per_atom": 0.04, "unenhanced_sommerfeld_coefficient_mJ_per_K2_per_mol_of_atoms": 0.08, "density_g_per_cm3": 6.43, "volume_Å3_per_atom": 22.7, "magnetic_order": "none", "dimensions_of_bonding": 3, "is_polar": false, "nearest_neighbours_Å": {"Pd–Se": 2.52, "Sc–Se": 2.67, "La–Se": 3.02}, "neighbours": {"La": "8 Se (6 at 3.02 to 3.08 and 2 at 3.54 to 3.87 Å), 3 Pd (1 at 3.29 and 2 at 3.53 Å), 2 Sc at 3.91 and 3.94 Å and 2 La at 3.98 Å", "Pd": "4 Se (1 at 2.52, 2 at 2.64 and 1 at 2.94 Å), 2 Pd at 2.85 Å, 2 Sc at 3.05 Å and 3 La (1 at 3.29 and 2 at 3.53 Å)", "Sc": "6 Se at 2.67 to 2.80 Å and 2 Pd at 3.05 Å [ScSe₆ octahedron, angles 81 to 105°]", "Se1": "1 Pd at 2.52 Å, 2 Sc at 2.74 Å and 3 La (2 at 3.07 and 1 at 3.87 Å)", "Se2": "3 Sc (2 at 2.77 and 1 at 2.80 Å) and 2 La at 3.08 Å", "Se3": "3 Pd (2 at 2.64 and 1 at 2.94 Å), 1 Sc at 2.67 Å and 3 La (2 at 3.02 and 1 at 3.54 Å)"}, "shortest_distances_of_other_pairs_Å": {"Sc–Sc": 3.98}, "lowest_mixture_of_other_formulas": [{"formula": "LaScSe3", "space_group": "Pnma", "share_of_atoms": 0.744, "formation_energy_eV_per_atom": -2.178, "structure_is_from": "our own calculations"}, {"formula": "ScPd8", "space_group": "I4/mmm", "share_of_atoms": 0.107, "formation_energy_eV_per_atom": -0.417, "structure_is_from": "Alexandria"}, {"formula": "Pd4Se", "space_group": "P-42_1c", "share_of_atoms": 0.089, "formation_energy_eV_per_atom": -0.174, "structure_is_from": "the Materials Project"}, {"formula": "La3ScSe6", "space_group": "Pnnm", "share_of_atoms": 0.059, "formation_energy_eV_per_atom": -2.268, "structure_is_by_analogy": true}], "energy_above_that_mixture_meV_per_atom": 40}, "notes_on_the_results": {"notes": ["The states at the Fermi level are averaged over about 0.1 eV. Its bands overlap so little that this average may be what gives it most of them, so they and the Sommerfeld coefficient are only rough.", "Through its 8 Se, La shares faces with 2 La and 1 Sc, edges with 4 La, 3 Pd and 3 Sc, and corners with 6 Pd and 6 Sc. Through its 4 Se, Pd shares edges with 3 La, 2 Pd and 2 Sc, and corners with 6 La, 2 Pd (Pd–Se–Pd 98°) and 1 Sc. Through its 6 Se, Sc shares a face with 1 La, edges with 3 La, 2 Pd and 4 Sc, and corners with 6 La and 1 Pd.", "The formation energy is relative to double hcp La, fcc Pd (ferromagnetic in r²SCAN, unlike the real metal; the moments lower that metal by about 10 meV per Pd atom), hcp Sc (ferromagnetic in r²SCAN, unlike the real metal; the moments lower that metal by about 40 meV per Sc atom) and trigonal Se.", "No lower state came from starting with parallel spins.", "It has no gap, as the valence and conduction bands overlap, by at least 0.06 eV.", "Its bands, in r²SCAN, touch or overlap only slightly, and that functional can close a real gap."]}, "run_times": {"relaxation_and_ground_state": ["The learned potential PET-MAD, first guess at the structure, which DFT may not use (12 atoms): 10 s on 4 vCPUs (Intel Xeon).", "r²SCAN single point, 2 runs (12 atoms): 18 s (120 k-points, light settings) and 21 s (36 k-points, spin-polarised) on 4 vCPUs (AMD EPYC).", "r²SCAN single point, 3 runs (12 atoms): from 11 s (120 k-points, spin-polarised, light settings) to 19 s (320 k-points) on 16 vCPUs (AMD EPYC), summing to 43 s.", "r²SCAN relaxation (12 atoms, 150 k-points, 7 steps): 22 s on 16 vCPUs (AMD EPYC).", "r²SCAN single point with band energies, 2 runs (12 atoms, 168 k-points): 9 s (bands at 20 k-points) and 22 s (bands at 253 k-points) on 16 vCPUs (AMD EPYC).", "Together these used 29 vCPU-minutes."]}}